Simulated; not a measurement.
{"formula": "Li2SiSe3", "space_group": "Cmc2_1", "property": "band gap", "method": {"name": "HSE06, without phonons or spin–orbit coupling, but for the values that name the coupling", "program": "dft", "known_error": "In our tests on 150 semiconductors to which it gave 1 to 4 eV, HSE06 missed the measured gap by 0.3 eV on average, and was up to about 1 eV too narrow in ionic ones."}, "notes": ["HSE06's band edges were sought on its k-mesh, at points where the ground state's bands lie at or near their edges, and where its own levels pointed to a narrower gap. So a place that symmetry doesn't fix is usually taken from those bands, and is only rough.", "Coordinates of k are in the reciprocal axes of the conventional cell."], "structure": {"cell": {"a": 12.222, "b": 7.115, "c": 6.362}, "sites": [["Li", "8b", 0.1649, 0.1526, 0], ["Si", "4a", 0, 0.3371, 0.4847], ["Se", "4a", 0, 0.3544, 0.8587], ["Se", "8b", 0.154, 0.1924, 0.3948]], "relaxed_in": "r²SCAN", "starting_structure": "a calculated one, made by putting other elements into a structure from the Materials Project or the Crystallography Open Database and relaxing it with the learned potential PET-OMat"}, "values": {"band_gap_eV": 3.28, "gap_type": "indirect", "valence_top_at": "near k = (0, 0.06, 0.46)", "conduction_bottom_at": "near k = (0, 0.67, 0.33)", "least_direct_gap_eV": 3.46, "least_direct_gap_at": "near k = (1, 0.25, 0.29)", "band_gap_with_spin_orbit_eV": 3.27}, "ground_state": {"method": "r²SCAN", "program": "dft", "energy_above_hull_meV_per_atom": 9, "band_gap_eV": 2.73, "magnetic_order": "none"}, "notes_on_the_results": {"notes": ["The gap with spin–orbit coupling is HSE06's, less the 0.01 eV that the coupling takes from the gap in r²SCAN on this structure.", "The remaining notes are on the crystal's structure and ground state.", "An estimate puts this formula's other structure higher. It rests on a stored DFT result in the DFT code's r²SCAN+rVV10, shifted by a fit to the scale of the DFT code's r²SCAN. Only the shift depends on a structure that a learned potential relaxed."]}, "run_times": {"this_property": ["HSE06 single point with band energies (12 atoms, 36 k-points, bands at 7 k-points): 24 s on 16 vCPUs (AMD EPYC 9R45).", "r²SCAN+SOC single point with band energies (12 atoms, 36 k-points, with a search for the band edges over many further k-points): 59 s on 16 vCPUs (Intel Xeon).", "Together these used 22 vCPU-minutes.", "Of these, the runs added for a study of the band edges with spin–orbit coupling (methods run: r²SCAN+SOC) used 16 vCPU-minutes.", "A calculation may also rest on runs that weren't added for it."]}}